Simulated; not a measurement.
{"material": "Cu(111) on Al-ended V₂AlC(0001) (211 MAX structure)", "family": "metal films on conducting carbides and nitrides", "design": {"metal": "Cu(111)", "substrate": "V2AlC(0001):Al"}, "interface": "Cu(111) on Al-ended V₂AlC(0001) (211 MAX structure)", "metal_structure": "fcc", "model": "A clean film on a clean face, at 0 K. It is strained to a common cell with at least six of its atoms to a layer, and never to a smaller one or a multiple of that, even where the two lattices match, so it usually meets the face at many different sites. The work of adhesion is the work to part them, or twice the metal's surface energy if that is less. The contact angle follows from it by the Young–Dupré equation.", "method": "r²SCAN+rVV10 with PAW at 450 eV, in the DFT code. The learned potential PET-MAD searched for the face's reconstruction and the film's placing, and DFT relaxed the lowest that it found, with the ceramic's lower half held and the film's outer layers rigid. There is no dipole correction. Each material's crystal and surface energy, and an insulator's band edges, were calculated once beforehand, and aren't among this design's timed runs.", "check_against_measurements": {"summary": "The work of adhesion was compared with published wetting, mostly read at second hand (Samsonov 1980, Xiao 1996, Nicholas 1998, Frage 2002, and others). Nearly all is of liquid drops, whose works were divided by 0.78, the median ratio of the liquids' measured tensions to the calculated surface energies. Only six pairs on these crystals were scored, too few for a verdict. Changes between Ag, Cu, Co and Ni on TiN were 0.89 J/m² off, against 1.68 for predicting none. The one change of substrate was 2.7 J/m² off, against a single doubtful angle for Co on ZrN, so the least change is supported only for a change of metal. On TiN and TiC, Ag, Cu, Co and Sn came out 0.5 to 1.2 J/m² too high. Pairs that reacted in the laboratory or were disputed were left out, though some are allowed here, such as Co on TiC. The angle was not scored, and the height is unchecked. Those six are all on the rock salt structure. Two that were found later, Cu on Mo₂C and Ag on Ti₂SnC, were missed by 0.1 and 0.2 J/m². The second was calculated to wet fully, so its value is just twice silver's surface energy. The other structures are unchecked, as are films of Sb, Bi and compounds.", "properties": {"work of adhesion": {"bar": "missed, with an error in a change of 1.30 J/m² where at most 0.45 was allowed, on 4 independent changes where 8 were needed", "least_change_taken_as_resolved": "1.5 J/m²"}}}, "warnings": ["This face's ending names its highest atoms, or an ionic crystal's highest cation, which needn't make up its whole outer plane."], "work_of_adhesion_J_per_m2": 3.46, "work_to_part_J_per_m2": 3.46, "work_to_part_before_sides_relax_J_per_m2": 3.57, "work_to_part_by_PET_MAD_J_per_m2": 2.82, "given_back_as_sides_relax_J_per_m2": {"film": 0.1, "ceramic": 0.02}, "contact_angle_degrees": 30, "metal_surface_energy_J_per_m2": 1.85, "ceramic_surface_energy_mean_of_both_faces_J_per_m2": 2.72, "first_layer_above_highest_ceramic_atom_angstrom": 2.15, "first_layer_to_nearest_ceramic_atom": {"Cu–Al": {"least_angstrom": 2.38, "mean_angstrom": 2.46, "film_atoms": 9, "film_atoms_near_the_least": 9, "near_means_within_angstrom": 0.35}, "Cu–V": {"least_angstrom": 4.23, "mean_angstrom": 4.41, "film_atoms": 9, "film_atoms_near_the_least": 6, "near_means_within_angstrom": 0.35}, "Cu–C": {"least_angstrom": 5.39, "mean_angstrom": 5.52, "film_atoms": 9, "film_atoms_near_the_least": 9, "near_means_within_angstrom": 0.35}}, "in_the_top_angstrom_of_a_cell_of_the_bare_face": "1 Al", "area_angstrom2": 50.3, "film_principal_strains": [0.0087, 0.0087], "angle_as_laid_between_film_shortest_in_plane_bond_and_face_shortest_repeat_degrees": 19.1, "k_mesh": [4, 4, 1], "crystals": ["V₂AlC is indexed in P63/mmc, with a = 2.880 Å, c = 13.098 Å, as DFT relaxed it. It started from the Materials Project's entry mp-1025497, which PET-MAD relaxed first."], "structure_relaxed_by_PET_MAD": {"cell_angstrom": [[-7.2, 2.494, 0.0], [-5.76, -4.988, 0.0], [0.0, 0.0, 30.292]], "elements": ["Al", "Al", "Al", "Al", "Al", "Al", "Al", "V", "V", "V", "V", "V", "V", "V", "C", "C", "C", "C", "C", "C", "C", "V", "V", "V", "V", "V", "V", "V", "Al", "Al", "Al", "Al", "Al", "Al", "Al", "V", "V", "V", "V", "V", "V", "V", "C", "C", "C", "C", "C", "C", "C", "V", "V", "V", "V", "V", "V", "V", "Cu", "Cu", "Cu", "Cu", "Cu", "Cu", "Cu", "Cu", "Cu", "Cu", "Cu", "Cu", "Cu", "Cu", "Cu", "Cu", "Cu", "Cu", "Cu", "Cu", "Cu", "Cu", "Cu", "Cu", "Cu", "Cu", "Cu", "Cu", "Cu", "Cu", "Cu", "Cu", "Cu", "Cu", "Cu", "Cu"], "positions_angstrom": [[-4.262, 0.718, 16.451], [-8.753, -1.629, 16.454], [-7.126, -4.064, 16.454], [-5.737, -1.627, 16.43], [-11.571, -1.682, 16.433], [-2.871, -1.699, 16.429], [-7.208, 0.825, 16.447], [-8.639, -3.324, 14.309], [-7.207, -0.834, 14.295], [-5.757, -3.318, 14.278], [-4.314, -0.84, 14.276], [-10.092, -0.835, 14.279], [-1.439, -0.826, 14.298], [-5.755, 1.654, 14.299], [-10.081, -2.499, 13.164], [-8.643, 0.001, 13.166], [-7.206, -2.495, 13.163], [-5.764, -0.003, 13.164], [-4.322, -2.496, 13.146], [-2.879, 0.002, 13.164], [0.001, -0.003, 13.167], [-4.321, 0.83, 12.033], [-8.642, -1.667, 12.033], [-7.203, -4.16, 12.034], [-5.766, -1.663, 12.027], [-11.523, -1.672, 12.028], [-2.876, -1.664, 12.028], [-7.202, 0.829, 12.035], [-8.64, -3.325, 9.853], [-7.2, -0.831, 9.853], [-5.76, -3.325, 9.853], [-4.32, -0.831, 9.853], [-10.08, -0.831, 9.853], [-1.44, -0.831, 9.853], [-5.76, 1.663, 9.853], [-4.322, 0.833, 7.694], [-8.642, -1.661, 7.694], [-7.202, -4.155, 7.694], [-5.762, -1.661, 7.694], [-11.522, -1.661, 7.694], [-2.882, -1.661, 7.694], [-7.202, 0.833, 7.694], [-10.082, -2.492, 6.545], [-8.642, 0.002, 6.545], [-7.202, -2.492, 6.545], [-5.762, 0.002, 6.545], [-4.322, -2.492, 6.545], [-2.882, 0.002, 6.545], [-5.762, -4.986, 6.545], [-8.642, -3.323, 5.5], [-7.202, -0.829, 5.5], [-5.762, -3.323, 5.5], [-4.322, -0.829, 5.5], [-10.082, -0.829, 5.5], [-1.442, -0.829, 5.5], [-5.762, 1.665, 5.5], [-16.965, -3.582, 18.53], [-15.045, -2.034, 18.701], [-18.781, -5.4, 18.538], [-14.44, -4.471, 18.547], [-12.558, -2.799, 18.547], [-16.285, -6.06, 18.558], [-19.279, -2.8, 18.556], [-17.376, -1.036, 18.725], [-21.102, -4.527, 18.733], [-18.334, -3.935, 20.644], [-16.432, -2.254, 20.716], [-20.201, -5.612, 20.721], [-15.915, -4.704, 20.648], [-13.979, -3.089, 20.682], [-17.796, -6.414, 20.647], [-20.711, -3.067, 20.69], [-18.816, -1.426, 20.69], [-22.62, -4.708, 20.725], [-19.753, -4.189, 22.736], [-17.833, -2.526, 22.736], [-15.913, -0.863, 22.736], [-17.353, -5.02, 22.736], [-15.433, -3.357, 22.736], [-13.513, -1.694, 22.736], [-14.953, -5.851, 22.736], [-13.033, -4.189, 22.736], [-11.113, -2.526, 22.736], [-16.873, -3.634, 24.792], [-14.953, -1.972, 24.792], [-18.793, -5.297, 24.792], [-14.473, -4.466, 24.792], [-12.553, -2.803, 24.792], [-16.393, -6.128, 24.792], [-19.273, -2.803, 24.792], [-17.353, -1.14, 24.792], [-21.193, -4.466, 24.792]]}, "structure_relaxed_by_DFT": {"cell_angstrom": [[-7.2, 2.494, 0.0], [-5.76, -4.988, 0.0], [0.0, 0.0, 30.292]], "elements": ["Al", "Al", "Al", "Al", "Al", "Al", "Al", "V", "V", "V", "V", "V", "V", "V", "C", "C", "C", "C", "C", "C", "C", "V", "V", "V", "V", "V", "V", "V", "Al", "Al", "Al", "Al", "Al", "Al", "Al", "V", "V", "V", "V", "V", "V", "V", "C", "C", "C", "C", "C", "C", "C", "V", "V", "V", "V", "V", "V", "V", "Cu", "Cu", "Cu", "Cu", "Cu", "Cu", "Cu", "Cu", "Cu", "Cu", "Cu", "Cu", "Cu", "Cu", "Cu", "Cu", "Cu", "Cu", "Cu", "Cu", "Cu", "Cu", "Cu", "Cu", "Cu", "Cu", "Cu", "Cu", "Cu", "Cu", "Cu", "Cu", "Cu", "Cu", "Cu", "Cu"], "positions_angstrom": [[-4.261, 0.74, 16.386], [-8.735, -1.631, 16.388], [-7.136, -4.072, 16.389], [-5.747, -1.621, 16.383], [-11.566, -1.691, 16.387], [-2.859, -1.685, 16.386], [-7.206, 0.827, 16.392], [-8.637, -3.323, 14.263], [-7.202, -0.832, 14.257], [-5.752, -3.313, 14.244], [-4.314, -0.842, 14.244], [-10.094, -0.83, 14.247], [-1.44, -0.825, 14.258], [-5.756, 1.658, 14.26], [-10.08, -2.496, 13.135], [-8.642, 0.003, 13.136], [-7.202, -2.492, 13.132], [-5.761, -0.001, 13.134], [-4.32, -2.493, 13.114], [-2.878, 0.004, 13.133], [0.002, 0.001, 13.136], [-4.321, 0.832, 12.004], [-8.643, -1.662, 12.005], [-7.201, -4.156, 12.004], [-5.765, -1.66, 12.0], [-11.521, -1.667, 12.001], [-2.878, -1.66, 12.0], [-7.202, 0.832, 12.005], [-8.64, -3.325, 9.853], [-7.2, -0.831, 9.853], [-5.76, -3.325, 9.853], [-4.32, -0.831, 9.853], [-10.08, -0.831, 9.853], [-1.44, -0.831, 9.853], [-5.76, 1.663, 9.853], [-4.322, 0.833, 7.694], [-8.642, -1.661, 7.694], [-7.202, -4.155, 7.694], [-5.762, -1.661, 7.694], [-11.522, -1.661, 7.694], [-2.882, -1.661, 7.694], [-7.202, 0.833, 7.694], [-10.082, -2.492, 6.545], [-8.642, 0.002, 6.545], [-7.202, -2.492, 6.545], [-5.762, 0.002, 6.545], [-4.322, -2.492, 6.545], [-2.882, 0.002, 6.545], [-5.762, -4.986, 6.545], [-8.642, -3.323, 5.5], [-7.202, -0.829, 5.5], [-5.762, -3.323, 5.5], [-4.322, -0.829, 5.5], [-10.082, -0.829, 5.5], [-1.442, -0.829, 5.5], [-5.762, 1.665, 5.5], [-16.986, -3.575, 18.461], [-15.059, -2.032, 18.627], [-18.783, -5.408, 18.469], [-14.444, -4.462, 18.505], [-12.563, -2.8, 18.503], [-16.28, -6.051, 18.49], [-19.297, -2.802, 18.509], [-17.392, -1.033, 18.653], [-21.111, -4.532, 18.661], [-18.338, -3.942, 20.576], [-16.428, -2.249, 20.638], [-20.208, -5.606, 20.643], [-15.923, -4.699, 20.58], [-13.981, -3.081, 20.619], [-17.794, -6.42, 20.579], [-20.725, -3.069, 20.626], [-18.816, -1.439, 20.625], [-22.626, -4.714, 20.647], [-19.747, -4.189, 22.65], [-17.827, -2.526, 22.65], [-15.907, -0.864, 22.65], [-17.347, -5.02, 22.65], [-15.427, -3.358, 22.65], [-13.507, -1.695, 22.65], [-14.947, -5.852, 22.65], [-13.027, -4.189, 22.65], [-11.107, -2.526, 22.65], [-16.867, -3.635, 24.706], [-14.947, -1.972, 24.706], [-18.787, -5.298, 24.706], [-14.467, -4.466, 24.706], [-12.547, -2.804, 24.706], [-16.387, -6.129, 24.706], [-19.267, -2.804, 24.706], [-17.347, -1.141, 24.706], [-21.187, -4.466, 24.706]]}, "run_times": ["search of a film's placings with PET-MAD (92 atoms): 35 s on 16 vCPUs (AMD EPYC).", "r²SCAN+rVV10 relaxation of a slab, 5 runs (36 to 92 atoms): 46 to 275 s each on 16 vCPUs (AMD EPYC, Intel Xeon)."]}